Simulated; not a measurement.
{"formula": "YSc3Mg4", "space_group": "P4/mmm", "property": "a calculation that gave no result", "of": {"calculation": "magnetocrystalline anisotropy", "settings": {"functional": "r2SCAN", "self-consistent": false}}, "method": {"name": "magnetocrystalline anisotropy, for the crystal as relaxed in r²SCAN", "program": "dft"}, "caution": "The crystal's structure or ground state is in some doubt; see the notes after the results.", "structure": {"cell": {"a": 5.148, "c": 7.361}, "sites": [["Y", "1a", 0, 0, 0], ["Sc", "1b", 0, 0, 0.5], ["Sc", "1c", 0.5, 0.5, 0], ["Sc", "1d", 0.5, 0.5, 0.5], ["Mg", "4i", 0, 0.5, 0.2609]], "relaxed_in": "r²SCAN", "starting_structure": "a calculated one from the Alexandria database"}, "ground_state": {"method": "r²SCAN", "program": "dft", "energy_above_hull_meV_per_atom": 12, "magnetic_order": "ferrimagnetic", "kind_of_order_is_decided_in_this_method": false}, "notes_on_the_results": {"notes": ["The anisotropy is not settled, since the spins' response to spin–orbit coupling could not be solved.", "The remaining notes are on the crystal's structure and ground state.", "The magnetic order is undecided, since the lowest states are too close to rank with confidence. DFT often gives a metal weak moments that the real one lacks, so this one's may not be real."]}, "run_times": {"this_calculation": ["r²SCAN single point with force-theorem magnetic anisotropy, stopped by an error (8 atoms, 245 k-points, spin-polarised): 1.8 min on 16 vCPUs (AMD EPYC)."]}}